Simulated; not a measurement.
{"formula": "Li2SnTeO6", "space_group": "Pnn2", "property": "Mössbauer parameters", "of": {"nucleus": "119Sn"}, "method": {"name": "r²SCAN", "program": "dft", "known_error": "In our tests its isomer shifts missed 27 measured ones by 0.12 mm/s on average, and its splittings were typically a quarter off, and too large for tin(II)."}, "notes": ["The parameters are for atoms at rest. Velocities are for the γ ray of 23.87 keV. The splitting has the sign of eQVzz, for the excited level's tabulated quadrupole moment Q of −132 mb (Stone, IAEA, INDC(NDS)-0833, 2021).", "The isomer shift is against CaSnO₃ or SnO₂, from the density at the nucleus by a straight line that is fitted to the measured shifts of 27 sites. How well it ranks similar crystals hasn't been tested.", "Spin–orbit coupling is left out, which can move the gradients at and beside Sn and Te. In our tests it moved some heavy elements' by next to nothing, and Bi's in Bi₂Se₃ by over half.", "The remaining notes are on the crystal's structure and ground state.", "The gap in r²SCAN is typically 20 to 30% too narrow, by our tests."], "caution": "The crystal's structure or ground state is in some doubt; see the notes after the results.", "values": {"sites": {"Sn": {"isomer_shift_mm_per_s": 0.11, "quadrupole_splitting_mm_per_s": 0.48, "Vzz_1e21_V_per_m2": -5.78, "asymmetry": 0.16, "Vzz_axis": "at 17° to its shortest bond (to O)"}}}, "structure": {"cell": {"a": 4.915, "b": 5.208, "c": 8.541}, "sites": [["Li", "2a", 0, 0, 0], ["Li", "2b", 0, 0.5, 0.3814], ["Sn", "2a", 0, 0, 0.5929], ["Te", "2b", 0, 0.5, 0.7837], ["O", "4c", 0.208, 0.1886, 0.7765], ["O", "4c", 0.2069, 0.6615, 0.6152], ["O", "4c", 0.266, 0.1601, 0.4362]], "relaxed_in": "r²SCAN", "starting_structure": "a measured one from the Crystallography Open Database"}, "ground_state": {"method": "r²SCAN", "program": "dft", "energy_above_hull_meV_per_atom": 0, "magnetic_order": "none"}, "notes_on_the_results": {"notes": ["By Löwdin's projections, Sn's valence shell holds 0.82 s and 1.47 p electrons, of which the p orbital along the axis of Vzz holds 0.49 electrons, and the two across it 0.49 each on average. These counts move charge from anions to cations, so they compare only between sites with like neighbours, and to about 0.03 electron. In our tests an imbalance of under 0.2 electron followed the gradient poorly. In a few test crystals an s electron was worth about +3.6 mm/s of shift, and a p electron −0.4.", "The remaining notes are on the crystal's structure and ground state.", "The crystal's relaxation moved far from the starting structure."]}, "run_times": {"this_property": ["r²SCAN single point with electric field gradients (20 atoms, 180 k-points): 22 s on 4 vCPUs (AMD EPYC).", "r²SCAN single point (20 atoms, 180 k-points): 25 s on 4 vCPUs (AMD EPYC).", "Together these used 3.1 vCPU-minutes."]}}